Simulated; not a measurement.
{"formula": "Zr3IrPtAuZn3", "space_group": "P-6", "property": "Mössbauer parameters", "of": {"nucleus": "197Au"}, "method": {"name": "r²SCAN", "program": "dft", "known_error": "Those of linear gold(I) were 11 to 38% too small, and those of square-planar gold(III) up to 1.9 mm/s off, most of all where the measured one is near zero."}, "notes": ["Spin–orbit coupling is left out, which can move the gradients at and beside Ir, Pt and Au. In our tests it moved some heavy elements' by next to nothing, and Bi's in Bi₂Se₃ by over half.", "The line was fitted to shifts from −1.47 to +2.45 mm/s, so one outside that range may be further off."], "values": {"sites": {"Au": {"isomer_shift_mm_per_s": null, "quadrupole_splitting_mm_per_s": 2.22, "Vzz_1e21_V_per_m2": 20.9, "asymmetry": 0, "Vzz_axis": "along c"}}}, "structure": {"cell": {"a": 7.283, "c": 3.426}, "sites": [["Zr", "3j", 0.0663, 0.3248, 0], ["Ir", "1b", 0, 0, 0.5], ["Pt", "1d", "1/3", "2/3", 0.5], ["Au", "1e", "2/3", "1/3", 0], ["Zn", "3k", 0.3944, 0.3346, 0.5]], "relaxed_in": "r²SCAN", "starting_structure": "a calculated one from the Open Quantum Materials Database"}, "ground_state": {"method": "r²SCAN", "program": "dft", "energy_above_hull_meV_per_atom": 0, "magnetic_order": "none"}, "notes_on_the_results": {"notes": ["The parameters are for atoms at rest. Velocities are for the γ ray of 77.3 keV. The splitting has the sign of eQVzz, for the ground level's tabulated quadrupole moment Q of +547 mb (Stone, IAEA, INDC(NDS)-0833, 2021).", "At Au the isomer shift comes out as +4.93 mm/s.", "By Löwdin's projections in the DFT code, Au's d orbitals hold 9.66 electrons, and dxy + dx²−y² − (dxz + dyz)/2 − dz² is −0.06, with z along the axis of Vzz. These counts move charge from anions to cations, so they compare only between sites with like neighbours, and to about 0.03 electron. A positive imbalance makes Vzz more positive, but uneven p orbitals, which aren't counted, often outweigh it.", "The isomer shift is against a source in Pt, from the density at the nucleus by a straight line that is fitted to the measured shifts of 12 sites. It misses those by nearly a fifth of their range, so the shift isn't given as a value."]}, "run_times": {"this_property": ["r²SCAN single point with electric field gradients (9 atoms, 2,904 k-points): 84 s on 4 vCPUs (Intel Xeon).", "r²SCAN single point with electric field gradients on a coarser k-mesh as a check (9 atoms, 1,425 k-points): 1.7 min on 4 vCPUs (Intel Xeon).", "r²SCAN single point (9 atoms, 686 k-points): 41 s on 4 vCPUs (AMD EPYC).", "Together these used 15 vCPU-minutes."]}}